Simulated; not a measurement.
{"formula": "Ca4PdAu3", "space_group": "I4/mmm", "property": "optical response and colour of a metal", "method": {"name": "r²SCAN", "program": "dft", "known_error": "In our tests on 21 metals, its reflectance near 633 nm missed the measured one by 4 percentage points in the median, but by 19 to 28 in copper, TiN and AuAl₂, and in an earlier test by 38 in VN."}, "notes": ["The spectrum is that of independent particles, without local fields or spin–orbit coupling. The free electrons' damping isn't calculated, but taken as 0.1 eV. The transitions between bands are smeared by 0.1 eV, and their lifetimes, which would smooth peaks and dips, are left out.", "A reflectance is a flat surface's at normal incidence, and the colour is that of its mirror reflection in daylight. They and ε are means over polarisations. The film is free-standing and has that mean ε, and the sunlight is AM1.5G. The sphere is far smaller than the wavelength, and a value for a range is a mean over photon energy.", "r²SCAN puts the filled d bands of Au too high, so any transitions from them begin too low, in a true metal by some tenths of an eV.", "The lowest plasmon is taken as the first energy at which ε₁ rises through zero with an ε₂ under 2, or under 5 if that zero is sharp. The strongest peak of energy loss can lie far higher. Over 8 eV ε₁ often grazes zero, so the plasmon can be many eV wide, and another zero could have counted. Its energy hasn't been tested against measurement."], "caution": "The crystal's structure or ground state is in some doubt; see the notes after the results.", "structure": {"cell": {"a": 5.063, "c": 14.351}, "sites": [["Ca", "8g", 0, 0.5, 0.1241], ["Pd", "2a", 0, 0, 0], ["Au", "2b", 0, 0, 0.5], ["Au", "4e", 0, 0, 0.2474]], "relaxed_in": "r²SCAN", "starting_structure": "a calculated one from the Alexandria database"}, "values": {"unscreened_plasma_energy_of_free_electrons_eV": 6.02, "polarisation_of_plasmon_and_onset": "none, as they are those of the mean ε", "lowest_plasmon_eV": 10.6, "interband_onset_eV": null, "reflectance_percent": {"450 nm": 52, "550 nm": 56, "633 nm": 63, "650 nm": 66}, "permittivity_at_633_nm": {"ε1": -7.1, "ε2": 8.2}, "interband_ε2": {"0.5 eV": 16, "0.75 eV": 4.7, "1 eV": 5.5, "1.25 eV": 10, "1.5 eV": 13, "2 eV": 7.6, "3 eV": 4.7, "5 eV": 5.9}, "plasmonic_quality_−ε1/ε2_at_633_nm": 0.87, "colour_CIELAB": {"L*": 80, "a*": 1, "b*": 5, "C*": 5}, "sunlight_absorbed_by_an_opaque_piece_percent": 33, "daylight_through_a_10_nm_film_percent": 43, "width_of_hyperbolic_range_eV": 0.0, "absorption_of_a_small_sphere_in_water_um2_per_um3": {"400 to 700 nm": 38, "700 to 1350 nm": 7.0}, "mean_interband_ε2_from_800_to_2500_nm": 8.6}, "ground_state": {"method": "r²SCAN", "program": "dft", "energy_above_hull_meV_per_atom": 37, "magnetic_order": "none"}, "notes_on_the_results": {"notes": ["The free electrons' plasma energy is 6.02 eV (6.0 across c and 6.1 along c). The mean ε₁ first rises through zero at 3.98 eV, but with an ε₂ of 3.3 that is too damped to count as a plasmon. With such a loss a zero counts only if its width is under a fifth of its energy, and this one's width is 2.21 eV. The lowest zero that is sharp, or has little loss, is the plasmon at 10.60 eV.", "Up to 8 eV, the mean ε₂ of the transitions between bands has local peaks of 13 at 1.5 eV and 6.1 at 5.1 eV. It is already over 1 at 0.3 eV, the lowest energy that is looked at, so no onset is given. A clear window, in which it stays under 1 just above the plasmon, is looked for only where the plasmon lies under 5 eV.", "At 633 nm, depending on the polarisation, it reflects 65% across c and 60% along c, a contrast of 5 points.", "Between 0.5 and 5 eV, a small sphere of it in water absorbs with its most prominent peak at 3.56 eV, where its cross-section for each volume is 73 μm² per μm³ and ε is −1.8 + 4.4i for the polarisation that absorbs most. The sphere's plasmon needs ε₁ near −3.5 and a small ε₂.", "From 3.70 eV to 4.24 eV, ε₁ is negative for one polarisation and positive for another, and that is the widest of several such stretches. But to count as hyperbolic it has to be larger in size than ε₂ in both, and no such range is 0.05 eV wide. Within that stretch it comes nearest at 3.88 eV, where ε is −0.82 + 3.5i across c and 0.74 + 3.2i along c.", "The remaining notes are on the crystal's structure and ground state.", "Another structure of this formula, one from OQMD in space group Pmm2, lies 35 meV per atom below the crystal."]}, "run_times": {"this_property": ["r²SCAN single point with independent-particle optics (8 atoms, 392 k-points, 196-point k-mesh for the optics, 137 bands, k·p interpolation between the k-points): 48 s on 4 vCPUs (Intel Xeon)."]}}